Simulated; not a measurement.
{"formula": "CaHfSiO5", "space_group": "C2/c", "property": "elastic stiffness", "method": {"name": "r²SCAN, from the stresses under small strains with the atoms relaxed, at 0 K", "program": "dft", "known_error": "In our tests of r²SCAN on semiconductors and insulators without moments, the bulk modulus was typically 6% from the measured one (167 crystals), and the shear modulus 4%, mostly too high (57)."}, "notes": ["The values leave out spin–orbit coupling.", "The remaining notes are on the crystal's structure and ground state.", "The gap in r²SCAN is typically 20 to 30% too narrow, by our tests."], "caution": "Some of these results are doubtful; see the notes after them.", "structure": {"cell": {"a": 6.738, "b": 8.904, "c": 7.367, "beta": 113.47}, "sites": [["Ca", "4e", 0, 0.3342, 0.25], ["Hf", "4a", 0, 0, 0], ["Si", "4e", 0, 0.6795, 0.25], ["O", "4e", 0, 0.0867, 0.25], ["O", "8f", 0.1064, 0.2141, 0.6302], ["O", "8f", 0.1753, 0.4345, 0.907]], "relaxed_in": "r²SCAN", "starting_structure": "a calculated one from the Alexandria database"}, "values": {"bulk_modulus_GPa": null, "shear_modulus_GPa": null, "young_modulus_GPa": null, "poisson_ratio": null, "elastically_stable": null, "elastic_constants_GPa": null, "density_g_per_cm3": 5.35}, "ground_state": {"method": "r²SCAN", "program": "dft", "energy_above_hull_meV_per_atom": 7, "magnetic_order": "none"}, "notes_on_the_results": {"notes": ["A strain of about 1% moves atoms by up to 0.31 Å, too far for the stresses to be taken as linear in it, so there are no reliable elastic constants. The crystal is very soft along that motion, or unstable. Atoms of the site Ca move furthest, one of them roughly along c, under the strain ε₅ = −1.5%, ε₆ = +1.5% (x along a and y in the plane of a and b).", "A linear fit to the stresses all the same gives, in GPa, C₁₁ = 167, C₁₂ = 73.6, C₁₃ = 58.5, C₂₂ = 324, C₂₃ = 88.1, C₃₃ = 205, C₄₄ = 45.7, C₅₅ = 90.3, C₆₆ = 3.5, C₁₅ = 41.0, C₂₅ = 5.1, C₃₅ = −13.3, C₄₆ = −14.9 (atoms relaxed under strains of about 1%, x along a and y in the plane of a and b). By those the crystal would be mechanically unstable. These numbers may be far off, and don't count as results."]}, "run_times": {"this_property": ["r²SCAN relaxation in a fixed cell for the elastic constants, 8 runs (16 atoms, 100 k-points): from 13 s (5 steps) to 34 s (8 steps) on 16 vCPUs, summing to 3.2 min."]}}